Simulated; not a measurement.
{"material": "amorphous Si₄₂Al₂₃Mg₂₃Sr₁₂ oxynitride with 44% N", "nominal_atomic_percent": {"Al": 10.19, "Mg": 10.19, "N": 24.52, "O": 31.2, "Si": 18.6, "Sr": 5.31}, "how_its_cells_were_made": "The learned potential PET-MAD-S 1.6 cooled 6 melts of about 98 atoms (starting temperature 3700 to 4300 K) at 82 to 94 K/ps, with its pressure corrected to DFT's, to 45% of their starting temperature, and then to 300 K in a few ps. VASP, in r²SCAN+rVV10 without spin, then relaxed each glass's atoms and volume at 0 K. Springs kept the hot anions from pairing. So fast a quench leaves more disorder than a real glass has, and the composition may really crystallise or unmix.", "cell": "Number 3 of 6. One cell's values scatter about the glass's.", "atoms_in_the_cell": {"Al": 10, "Mg": 10, "N": 24, "O": 30, "Si": 18, "Sr": 5}, "structure": {"method": "A learned potential's quench, last relaxed in r²SCAN+rVV10 by our DFT code.", "cubic_cell_side_angstrom": 10.505, "positions_angstrom": {"Al": [[6.37, 1.46, 2.58], [3.15, 10.42, 6.4], [5.9, 9.37, 7.59], [10.41, 7.57, 7.91], [5.45, 2.7, 5.25], [6.26, 10.24, 4.92], [8.74, 6.69, 2.24], [9.55, 5.36, 9.94], [1.83, 9.51, 2.9], [0.83, 0.24, 8.07]], "Mg": [[0.94, 9.39, 10.45], [6.7, 9.01, 2.01], [9.49, 10.13, 2.22], [1.78, 3.05, 4.91], [2.95, 2.69, 7.76], [9.77, 5.46, 5.5], [4.19, 8.38, 4.41], [7.89, 7.96, 4.73], [0.31, 2.71, 10.23], [6.38, 6.25, 0.35]], "N": [[4.16, 9.65, 0.28], [0.83, 3.21, 3.13], [1.15, 6.43, 5.39], [6.37, 4.22, 4.6], [7.87, 6.28, 6.16], [3.98, 1.6, 9.21], [7.35, 9.68, 6.28], [9.36, 3.58, 9.0], [3.14, 6.68, 7.63], [8.59, 8.14, 8.42], [5.94, 7.55, 7.69], [0.07, 5.85, 8.38], [3.92, 9.52, 7.89], [7.63, 5.62, 9.1], [7.27, 5.62, 2.18], [4.13, 6.54, 5.29], [6.61, 2.91, 9.28], [9.89, 8.37, 6.2], [1.95, 5.76, 2.66], [6.09, 0.21, 8.77], [0.78, 8.31, 3.69], [1.16, 8.84, 8.43], [2.28, 8.86, 6.01], [4.48, 10.45, 5.18]], "O": [[1.93, 1.12, 6.88], [2.63, 3.77, 1.11], [2.31, 0.49, 3.77], [0.24, 4.64, 0.69], [7.4, 0.31, 1.85], [8.65, 3.4, 3.43], [6.16, 8.78, 3.93], [7.65, 3.75, 6.92], [4.7, 0.9, 2.58], [0.91, 0.9, 9.65], [9.67, 2.07, 1.24], [10.45, 3.77, 6.35], [9.82, 6.06, 3.52], [5.52, 5.11, 7.05], [4.53, 6.84, 0.89], [2.13, 7.85, 0.39], [9.39, 9.48, 0.14], [2.68, 4.27, 6.19], [8.49, 8.33, 2.79], [5.14, 2.3, 6.93], [6.28, 3.14, 2.2], [6.58, 1.43, 4.44], [0.97, 10.24, 1.64], [1.47, 3.56, 8.67], [9.68, 1.03, 3.68], [9.58, 0.25, 7.55], [3.85, 2.51, 4.46], [3.39, 8.62, 2.61], [7.04, 8.13, 0.26], [9.3, 6.88, 0.43]], "Si": [[0.9, 6.6, 3.6], [7.7, 3.93, 8.61], [4.78, 6.58, 6.91], [5.54, 1.89, 8.53], [8.54, 8.22, 10.22], [0.14, 4.18, 7.94], [4.43, 10.43, 9.36], [7.24, 4.17, 3.04], [3.84, 0.93, 3.95], [7.49, 6.81, 7.83], [6.83, 4.91, 6.06], [3.6, 8.23, 0.97], [2.67, 5.89, 6.02], [8.81, 9.39, 7.06], [1.35, 4.34, 1.97], [2.63, 8.36, 7.67], [0.87, 8.23, 5.37], [9.89, 2.4, 2.8]], "Sr": [[8.82, 1.9, 5.73], [4.35, 5.18, 2.86], [2.43, 5.66, 9.98], [2.81, 1.37, 0.97], [8.18, 1.1, 10.09]]}}, "density": {"method": "The volume that VASP's r²SCAN+rVV10 gave after the learned potential's quench.", "known_error": "It was 4% from the measured density (root mean square) in 45 oxide glasses and dense films.", "g_per_cm3": 3.26}, "thermal_conductivity": {"method": "Calculated by the harmonic theory of Allen and Feldman, in r²SCAN+rVV10 without spin, by our plane-wave PAW DFT code. That relaxed the cell's atoms again at its volume, to 0.003 eV/Å, and found its force constants by perturbation theory, at 500 eV and Γ. They were interpolated to 4×4×4 wavevectors, with the long-ranged forces of the Born charges. A mode's diffusivity sums its couplings to the others by the heat flux, and we gave that sum's delta function a Gaussian's standard deviation of 1.5 meV, which is four spacings of the lower half of the modes. The modes have Bose–Einstein statistics, and the structure is frozen at every temperature. Anharmonicity, the long free paths of sound waves, any electrons' heat and a film's interfaces are left out.", "known_error": "It usually reads low, and it failed its check on films. For about 55 bulk oxide glasses at room temperature, it gave a median 0.8 of the measured value, and 0.65 to 1.1 for eight in ten. About a quarter of those were measured as diffusivities, which we multiplied by our own heat capacities. For 19 oxide and nitride films the median was 0.8 too, but that range was 0.5 to 1.6, and it predicted the changes between one laboratory's films no better than assuming none. In–Zn and In–Ga–Zn oxides read 0.45 to 0.75, and no oxide of Hf or Zr could be checked. Other temperatures are nearly unchecked, and the cold values can be much lower still, as Si₃N₄'s was at 100 K.", "at_300_k_w_per_m_k": 0.999, "along_x_y_and_z_at_300_k_w_per_m_k": [1.04, 1.02, 0.94], "by_temperature_w_per_m_k": {"100 K": 0.434, "150 K": 0.651, "200 K": 0.807, "250 K": 0.918, "300 K": 0.999, "400 K": 1.1, "500 K": 1.17, "600 K": 1.2}}, "dielectric_response": {"method": "Perturbation theory in r²SCAN+rVV10 by our DFT code, on a shifted 2×2×2 mesh, with the ions' part from the harmonic modes at Γ. One soft mode can dominate that part in a cell.", "known_error": "These weren't themselves checked against measurements. In 356 oxide cells both constants were a median 2% above those of a method in VASP, whose static constant erred by about 25% against measured oxides. That one was 1.6 to 1.8 times too high for five of nine films with much La or Zr, and only 0.4 to 0.6 of the four highest measured constants, those of Nb₂O₅, SrTa₂O₆, LaLuO₃ and a bismuth borate.", "electronic_dielectric_constant": 3.33, "static_dielectric_constant": 9.84, "mean_born_charges_e": {"Al": 2.62, "Mg": 2.11, "N": -2.28, "O": -1.94, "Si": 2.93, "Sr": 2.52}}, "run_times": ["r²SCAN+rVV10 relaxation, perturbation theory with a field and Allen–Feldman sums in our DFT code (97 atoms): 387 s on 16 vCPUs (AMD EPYC)."]}